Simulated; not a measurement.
{"formula": "Li2AgRuCl8", "space_group": "P2/m", "property": "altermagnetism and spin splitting", "method": {"name": "r²SCAN", "program": "dft", "known_error": "Its classing of a given order agreed with a second analysis for all 137 antiferromagnets in our tests, so it is as sure as the calculated order and structure."}, "notes": ["In the calculated order, spins are opposed in all of the Ru–Ru pairs at 5.71 Å and in none at 5.97 Å. The real crystal's pattern can be another.", "The remaining notes are on the crystal's structure and ground state.", "r²SCAN can choose the wrong magnetic order, or give one to a crystal that really has none."], "caution": "The crystal's structure or ground state is in some doubt; see the notes after the results.", "structure": {"cell": {"a": 5.713, "b": 7.755, "c": 5.97, "beta": 94.48}, "sites": [["Li", "2i", 0, 0.2412, 0], ["Ag", "1g", 0.5, 0, 0.5], ["Ru", "1h", 0.5, 0.5, 0.5], ["Cl", "2m", 0.2121, 0, 0.1783], ["Cl", "2n", 0.2385, 0.5, 0.1819], ["Cl", "4o", 0.2834, 0.2839, 0.6591]], "relaxed_in": "r²SCAN", "starting_structure": "a calculated one from the Alexandria database"}, "values": {"is_altermagnet": false, "largest_spin_moment_within_a_sphere_μB": 1.36}, "ground_state": {"method": "r²SCAN", "program": "dft", "energy_above_hull_meV_per_atom": 29, "magnetic_order": "antiferromagnetic"}, "notes_on_the_results": {"notes": ["It isn't an altermagnet, since a translation takes one spin's atoms to the other's, which makes the two spins' bands the same at every k-point. None of the orders that were searched is one.", "The remaining notes are on the crystal's structure and ground state.", "The crystal's relaxation began in space group P-1 with 12 atoms in the primitive cell, and ended within 0.03 Å of the higher symmetry of space group P2/m.", "Without a U, the gap in r²SCAN of a compound with moments on an open d shell can be several times too narrow.", "The ground state leaves out spin–orbit coupling, which is strong on Ru, and can change or remove the moments, and with them the order and any gap."]}}